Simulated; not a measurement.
{"property": "capture of carriers at a defect's level", "host": "monoclinic HfO₂", "formula": "HfO2", "space_group": "P2_1/c", "defect": "S on a site of O next to S on a site of O", "symbol": "S_O–S_O", "level": "(0/-1)", "lies_on": "site 2 of O's 2 kinds (3 Hf at a mean 2.08 Å in the crystal) and site 2 of O's 2 kinds (3 Hf at a mean 2.08 Å in the crystal)", "series": ["Capture at the levels of S_O–S_O in monoclinic HfO₂", "Capture at the (0/-1) level of S_O in monoclinic HfO₂, alone and with a neighbouring defect"], "method": "Every value is calculated by DFT, and not measured, in our plane-wave PAW DFT code. Each is under its method's name: the screened hybrid HSE06; DD-r²SCAN, which is r²SCAN with a share of 1/ε∞ = 0.22 of unscreened exact exchange; the middle-range hybrid HISS; or plain r²SCAN, whose gap is too narrow. The cell has 144 sites, on r²SCAN's lattice, with one mean-value k-point and smooth cutoffs centred on 510 eV (HSE06 and HISS) and 540 eV (DD-r²SCAN and r²SCAN). Each charge's start came from a search of many sites, shapes and spins in r²SCAN and HSE06, on an earlier build. HSE06 relaxed those starts. To find two states that a downhill path joins, one charge's structure is then given the other charge and relaxed. Each method relaxed both states at those spins, and followed each along the line through the minima, with closed shells kept unpolarised. Lower electronic states were searched for at both minima's structures, and not at the other points. The points take a looser SCF tolerance than the default, which moved a test's energy by under 0.2 meV. Where the carrier leaves its orbital on the defect, the difference of the two curves is extended as a straight line. Levels have Kumagai and Oba's correction (Phys. Rev. B 89, 195205), and count from that method's own band edges. The ions beyond the cell are added, as a second vibration that a point charge displaces, to the relaxation energies, Huang–Rhys factors, light, barriers and cross-sections. Cross-sections follow Alkauskas, Yan and Van de Walle (Phys. Rev. B 90, 075202), on each method's anharmonic curves. All take HSE06's electron–phonon coupling with the bands within 26 meV of the edge, uncorrected for the cell's charge, and a point charge's Sommerfeld factor at HSE06's harmonic mean mass. That analysis is by our own code. There is no spin–orbit coupling, dispersion term, vibrational entropy or narrowing of the gap by vibrations.", "lab_check": {"result": "This kind missed most of the marks that were set before it was compared with measurements. Only its levels passed. The figures are HSE06's, mostly for Si, Ge and GaN, and no gate oxide or silicon nitride was checked.", "levels": "Passed in HSE06 and DD-r²SCAN, and missed in the other two. 55 of 57 were found, and missed by 0.13 eV on average (10% of the gap), and by up to 0.67. DD-r²SCAN's missed by 0.13, HISS's by 0.18 and r²SCAN's by 0.28. Differences within a host missed by 0.14 eV, which is 90% of their mean size, though those over 0.2 eV had the right sign in 93% of pairs. The only three in oxides (Ga₂O₃ and ZnO) were all about 0.4 eV too shallow (34 to 71% of their depth). HSE06's gaps of GaN and AlN are 8% too narrow, and the other hybrids' 5 to 16% too wide. Oxides' gaps may be further off.", "relaxation_energies": "Missed. 20 were too large by 0.17 eV on average (53% of the measured mean), as an offset and not a factor, and the other hybrids' were larger still. In GaN about 0.07 eV of that comes from how the measured ones are defined. Changes within a host were good to 28%, and those over 0.1 eV had the right sign in 96% of pairs. Ten phonon energies were 37% too low, largely as they leave out the ions beyond the cell.", "light": "Missed. All 16 energies were too low, by 0.45 eV on average (17%; DD-r²SCAN's missed by 12% and HISS's by 11%) and by up to 1.3 in ZnO, though changes over 0.2 eV within a host all had the right sign. Ten widths in GaN were within 11% on average, but their order was unreliable.", "cross_sections": "Missed badly. 30 of 44 got a value. The 16 that release under three times their relaxation energy were off by a median factor of 10, and by up to 10⁵. The other 14 were off by a median factor of about 6,000, and by up to 10¹⁰ or more, nearly all too low, as were all 7 at attractive centres.", "barriers": "Missed. The cross-sections' own had a value for only 11, which missed by 0.02 eV on average, or as much as their size. Of the 16 classical barriers on the curves, 8 were under 0.1 eV, and the rest were 0.12 to 2.3 eV. So a high barrier or a small cross-section here doesn't show that the real capture is slow."}, "known_error": "A random sample, of 69 levels of 25 defects, was repeated in HSE06 in a cell about twice as large, at one k-point. In gaps over 2 eV the levels moved by 0.3% of the gap on average, the relaxation energies by 1.5% of their mean and the barriers by 5% of theirs. In narrower gaps those were 1.3%, 7% and 27%, the last mostly in a few cases. Cross-sections typically moved under twofold, but at worst by over 10⁵ (in Ge). By the later, fuller set of those repeats, about one in nine distances between the minima, and one in seven Huang–Rhys factors, moved by 10% or more. Searching 26 crossings in all coordinates changed their barriers by about 20% of their mean, and lowered 5 by over 0.1 eV. In a small cell, VASP's HSE06 repeated 172 sums of the two relaxation energies to 0.3% of their mean in the wider gaps, and to 0.5% in the narrower. In one more it ended in another electronic state, and was 55% higher. A barrier that rests on an extended curve is rough. Searching 61 defects again, with three times the random moves, found a lower state at 7 of their 183 stable charges (4%).", "definitions": "Q is the mass-weighted distance along the straight line from the higher charge's minimum (x = 0) to the lower's (x = 1). A charge's relaxation energy is its energy at the other's structure above its own minimum. Its phonon energy is from the cell's curvature along Q about that minimum, and its Huang–Rhys factor counts the phonons in its relaxation. A barrier on the curves is the least classical energy at which the two states meet, with the carrier at its band's edge. Tunnelling or a crossing off the line can make a real activation energy far lower, and a repulsive centre's field adds to it. Marcus's is (released − λ)²/4λ, for the mean relaxation energy λ, where the two are within twofold. A capture is inverted if it releases more than the final charge's relaxation energy. Light's energies are vertical ones, between the level and that band's edge. They're given where they lie in the gap and both charges keep the carrier on the defect, and don't show that it glows. A width is at half height, for a Gaussian. It takes one vibration along the line for all those in the cell, and so is narrower than they would give wherever soft and stiff ones both take part. A cross-section is for direct capture by many phonons alone, into one final structure, and is the coefficient over √(3kT/m), with the density-of-states mass. It leaves out capture through excited or hydrogen-like states, other vibrations, Auger capture and light, so a real one can be far larger. The carrier is taken to be in its band, though many oxides trap holes by themselves. A host's atom between the sites, with an empty site beside it, has sometimes just swung aside by about 1 Å, with its bonds whole. A small v is a vacancy.", "notes_with_values_in_HSE06_unless_they_name_another_method": ["In this host HSE06 traps a hole with no defect, about 0.11 eV from its band's edge. So a defect binds one only by as much as its level is deeper than that.", "Some of these results are doubtful; see the notes after them."], "band_gap_eV": {"HSE06": 5.72, "DD-r²SCAN": 6.58, "HISS": 6.58, "r²SCAN": 4.59}, "level_above_valence_band_eV": {"HSE06": 5.51, "DD-r²SCAN": 6.01, "HISS": 6.25, "r²SCAN": 4.66}, "distance_between_the_minima_u½Å": {"HSE06": 2.38, "DD-r²SCAN": 2.52, "HISS": 2.5, "r²SCAN": 2.2}, "longest_move_of_an_atom_Å": {"HSE06": 0.21, "DD-r²SCAN": 0.22, "HISS": 0.21, "r²SCAN": 0.19}, "part_of_each_relaxation_energy_from_ions_beyond_the_cell_eV": 0.28, "states": [{"charge": 0, "net_spin_μB": 0, "structure_in_HSE06": "One S lies 0.73 Å from a 3-fold site of O, with 4 Hf at 2.39 to 3.06 Å, 7 O at 2.72 to 3.03 Å and 1 S at 2.92 Å. One S lies 0.92 Å from a 3-fold site of O, with 4 Hf at 2.43 to 2.89 Å, 7 O at 2.63 to 2.91 Å and 1 S at 2.92 Å. Those two atoms are 2.92 Å apart. Only an atom's twelve nearest neighbours are counted, and others may be as near as the last.", "relaxation_energy_eV": {"HSE06": 1.0, "DD-r²SCAN": 1.1, "HISS": 1.12, "r²SCAN": 0.87}, "phonon_energy_meV": {"HSE06": 32, "DD-r²SCAN": 33, "HISS": 33, "r²SCAN": 32}, "Huang_Rhys_factor": {"HSE06": 26.0, "DD-r²SCAN": 28.0, "HISS": 29.0, "r²SCAN": 22.0}}, {"charge": -1, "net_spin_μB": 1, "structure_in_HSE06": "One S lies 0.71 Å from a 3-fold site of O, with 4 Hf at 2.41 to 3.08 Å, 7 O at 2.72 to 3.02 Å and 1 S at 2.92 Å. One S lies 0.91 Å from a 3-fold site of O, with 4 Hf at 2.43 to 2.88 Å, 7 O at 2.65 to 2.92 Å and 1 S at 2.92 Å. Those two atoms are 2.92 Å apart. Only an atom's twelve nearest neighbours are counted, and others may be as near as the last.", "relaxation_is_a_rough_one_from_an_extended_curve_in": "HSE06, DD-r²SCAN, HISS and r²SCAN", "relaxation_energy_eV": {"HSE06": 0.62, "DD-r²SCAN": 0.74, "HISS": 0.76, "r²SCAN": 0.73}, "phonon_energy_meV": {"HSE06": 29, "DD-r²SCAN": 30, "HISS": 31, "r²SCAN": 25}, "Huang_Rhys_factor": {"HSE06": 15.0, "DD-r²SCAN": 19.0, "HISS": 19.0, "r²SCAN": 21.0}}], "electron_capture": {"reaction": "S_O–S_O(0) + e⁻ → S_O–S_O(-1)", "centre": "neutral", "energy_released_eV": {"HSE06": 0.21, "DD-r²SCAN": 0.57, "HISS": 0.32, "r²SCAN": -0.07}, "barrier_rests_on_an_extended_curve_in": "HSE06, DD-r²SCAN, HISS and r²SCAN", "barrier_on_the_curves_eV": {"HSE06": 0.09, "DD-r²SCAN": 0.01, "HISS": 0.09}, "Marcus's_barrier_eV": {"HSE06": 0.11, "DD-r²SCAN": 0.03, "HISS": 0.1, "r²SCAN": 0.24}, "absorbed_light_that_frees_the_carrier_eV": {"HSE06": 1.21, "DD-r²SCAN": 1.67, "HISS": 1.44, "r²SCAN": 0.8}, "doubts_on_the_cross_section": "A value over 2.7e-14 cm² passes what s-wave scattering allows at 300 K, so it only shows that the capture is very fast.", "direct_multiphonon_cross_section_at_300_K_cm²": {"HSE06": 4.4e-15, "DD-r²SCAN": 7.6e-14, "HISS": 5.3e-15, "r²SCAN": 8.5e-18}, "its_range_among_the_hybrids_in_decades": 1.2, "in_HSE06": {"coupling_eV_per_u½Å": 0.073, "coupling_taken_at": "S_O–S_O(-1)", "Sommerfeld_factor_at_300_K": 1.0, "coefficient_at_300_K_cm³_per_s": 4.1e-08, "cross_section_cm²": {"150 K": 2.5e-15, "450 K": 6.5e-15}, "its_activation_energy_near_300_K_eV": 0.03}}, "hole_capture": {"reaction": "S_O–S_O(-1) + h⁺ → S_O–S_O(0)", "centre": "attractive", "energy_released_eV": {"HSE06": 5.51, "DD-r²SCAN": 6.01, "HISS": 6.25, "r²SCAN": 4.66}, "barrier_on_the_curves_eV": {"HSE06": "over 2.5", "DD-r²SCAN": "over 2.5", "HISS": "over 2.5", "r²SCAN": "over 2.5"}, "Marcus's_barrier_eV": {"HSE06": "over 2.5", "DD-r²SCAN": "over 2.5", "HISS": "over 2.5", "r²SCAN": "over 2.5"}, "emitted_light_eV": {"HSE06": 4.51, "DD-r²SCAN": 4.91, "HISS": 5.14, "r²SCAN": 3.79}, "its_width_at_0_K_eV": {"HSE06": 0.53, "DD-r²SCAN": 0.54, "HISS": 0.55, "r²SCAN": 0.51}, "doubts_on_the_cross_section": "In HSE06 the capture releases over three times its relaxation energy, where one vibration gives far too little, and other routes usually take over. An attractive centre often captures much faster through its hydrogen-like states.", "direct_multiphonon_cross_section_at_300_K_cm²": {"HSE06": "under 1e-24", "DD-r²SCAN": "under 1e-24", "HISS": "under 1e-24", "r²SCAN": "under 1e-24"}, "in_HSE06": {"coupling_eV_per_u½Å": 0.031, "coupling_taken_at": "S_O–S_O(-1)", "Sommerfeld_factor_at_300_K": 15.0}}, "agreement_between_methods": {"the_level_lies": {"in the gap's upper half": "HSE06, DD-r²SCAN and HISS", "outside the gap": "r²SCAN"}, "the_lower_barrier_on_the_curves_is": {"the electron's": "HSE06, DD-r²SCAN, HISS and r²SCAN"}, "the_electron's_capture_is": {"not inverted": "HSE06, DD-r²SCAN, HISS and r²SCAN"}, "the_hole's_capture_is": {"inverted": "HSE06, DD-r²SCAN, HISS and r²SCAN"}, "range_of_λ_among_the_hybrids_as_percent_of_its_mean": 14}, "atoms_in_HSE06": {"orbital_that_takes_the_carrier": "By Löwdin's projections at x = 0.5 and one k-point, which can make like atoms differ, it has 32% on Hf1 (mostly d), 18% on Hf8 (mostly d) and 6% on Hf7 (mostly d), and 15% on the half of the atoms that is furthest from the defect.", "bonds_and_near_distances_that_change_most_Å_from_0_to_-1": ["Hf6–O7 2.260 → 2.115", "Hf1–Hf8 3.23 → 3.09", "O5–Hf1 2.302 → 2.380", "O9–Hf8 2.135 → 2.200", "O8–Hf8 2.228 → 2.292", "O11–Hf8 2.005 → 2.066", "Hf5–O3 2.238 → 2.180"], "columns": "atom | place at x = 0, in Å from the defect's middle | move to x = 1, in Å | moments at x = 0 and 1, in μB | Bader charges likewise", "nearest_atoms": ["S1 | -0.57 -1.34 0.10 | 0.00 -0.01 -0.01 | 0.00 0.01 | -1.18 -1.19", "S2 | 0.57 1.34 -0.10 | 0.01 -0.02 0.00 | 0.00 0.01 | -1.16 -1.17", "Hf1 | 1.74 -0.79 -0.22 | 0.03 -0.03 0.05 | 0.00 0.30 | 2.57 2.33", "Hf2 | -1.68 -3.47 0.35 | 0.00 0.00 0.01 | 0.00 0.01 | 2.67 2.66", "Hf3 | -1.75 1.98 0.23 | 0.02 0.00 -0.01 | 0.00 0.01 | 2.68 2.67", "Hf4 | -1.07 -1.09 -2.39 | 0.01 0.00 0.00 | 0.00 0.00 | 2.70 2.69", "Hf5 | 0.93 1.51 2.44 | 0.00 0.00 0.01 | 0.00 0.01 | 2.71 2.70", "O1 | -0.61 3.68 -0.35 | 0.01 0.00 -0.01 | 0.00 0.00 | -1.35 -1.36", "O2 | -2.65 -2.29 -1.36 | -0.01 0.00 -0.01 | 0.00 0.00 | -1.41 -1.41", "O3 | 2.55 0.31 1.47 | -0.03 0.04 0.05 | 0.00 0.03 | -1.41 -1.42", "O4 | 2.08 3.12 1.32 | 0.00 0.01 0.00 | 0.00 0.00 | -1.41 -1.41", "O5 | 0.81 -0.31 -2.27 | 0.00 0.00 -0.02 | 0.00 0.00 | -1.36 -1.35", "O6 | -0.96 -2.87 2.36 | -0.02 -0.01 0.02 | 0.00 0.00 | -1.36 -1.36", "O7 | 2.09 -2.23 1.25 | -0.14 -0.07 0.08 | 0.00 0.05 | -1.40 -1.44", "Hf6 | 0.88 -3.72 2.44 | -0.01 -0.01 0.02 | 0.00 0.02 | 2.77 2.76", "Hf7 | 3.17 -1.15 2.89 | -0.02 0.00 -0.03 | 0.00 0.08 | 2.77 2.72", "Hf8 | 3.64 -3.36 0.28 | -0.03 0.10 0.02 | 0.00 0.23 | 2.76 2.61", "O8 | 2.47 -4.86 1.45 | -0.01 -0.01 0.01 | 0.00 0.00 | -1.41 -1.41", "O9 | 2.92 -4.78 -1.15 | -0.01 0.01 0.00 | 0.00 0.00 | -1.41 -1.41", "O10 | 4.72 -1.76 -0.44 | 0.15 -0.09 -0.12 | 0.00 0.04 | -1.37 -1.37", "O11 | 5.34 -4.38 0.54 | -0.01 0.01 0.01 | 0.00 0.01 | -1.36 -1.36"]}, "curves_in_HSE06": {"columns": "x | Q in u½Å | the cell's energy in eV above its own minimum, of S_O–S_O(0) | of S_O–S_O(-1). Brackets mark a point that the curve leaves out, as one charge's electrons are changing their state there or before it, and a dash one that wasn't obtained.", "points": ["-1.91 | -4.54 | 2.605 | (2.812)", "-1.40 | -3.34 | 1.402 | (1.633)", "-0.92 | -2.19 | 0.600 | (0.852)", "-0.44 | -1.05 | 0.139 | (0.405)", "0.00 | 0.00 | 0.000 | (0.256)", "0.25 | 0.59 | 0.045 | 0.211", "0.50 | 1.19 | 0.179 | 0.116", "0.75 | 1.78 | 0.403 | 0.033", "1.00 | 2.38 | 0.719 | 0.000", "1.53 | 3.64 | 1.698 | 0.182", "1.95 | 4.63 | 2.768 | 0.621", "2.39 | 5.68 | 4.201 | 1.414", "2.84 | 6.76 | 6.000 | 2.612"]}, "host_crystal": {"primitive_cell_Å": ["5.1136 0.0000 -0.0068", "0.0000 5.1816 0.0000", "-0.8647 0.0000 5.2237"], "supercell_matrix": [[-1, 2, -1], [1, 2, 1], [2, -1, -1]], "nearest_image_Å": 12.4, "means_over_directions_in_r²SCAN": {"optical_permittivity": 4.55, "static_permittivity": 17.6, "mean_longitudinal_optical_phonon_meV": 83}, "masses_of_one_band_and_valley_in_HSE06": {"electron": {"density_of_states": 1.6, "harmonic_mean": 1.3}, "hole": {"density_of_states": 3.1, "harmonic_mean": 2.7}}}, "notes_on_the_results": {"notes_with_values_in_HSE06_unless_they_name_another_method": ["In r²SCAN the level lies outside the gap, so one of the two charges would give up its carrier to a band."]}, "run_times": ["HSE06 relaxation and search for lower electronic states in our DFT code, 3 runs (144 atoms): 35 to 45 s each on one H100.", "HSE06 in our DFT code: both charges' relaxations, the points of both curves, and the searches for lower electronic states (144 atoms): 266 s on one H100.", "HSE06 relaxation of the perfect supercell, and band edges in the primitive cell, in our DFT code (144 atoms): 19 s on one H200.", "HSE06 electron–phonon couplings with the band edges in our DFT code (144 atoms): 113 s on one H100.", "DD-r²SCAN in our DFT code: both charges' relaxations, the points of both curves, and the searches for lower electronic states (144 atoms): 390 s on one H100.", "DD-r²SCAN relaxation of the perfect supercell, and band edges in the primitive cell, in our DFT code (144 atoms): 17 s on one H200.", "HISS in our DFT code: both charges' relaxations, the points of both curves, and the searches for lower electronic states (144 atoms): 386 s on one H100.", "HISS relaxation of the perfect supercell, and band edges in the primitive cell, in our DFT code (144 atoms): 49 s on one H200.", "r²SCAN in our DFT code: both charges' relaxations, the points of both curves, and the searches for lower electronic states (144 atoms): 1,265 s on 32 vCPUs (AMD EPYC 9755).", "r²SCAN relaxation of the perfect supercell, and band edges in the primitive cell, in our DFT code (144 atoms): 20 s on 32 vCPUs (AMD EPYC)."]}